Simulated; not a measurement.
{"formula": "Ba2VO4", "space_group": "I4/mmm", "property": "surface energy and band edges", "of": {"face": "(0 0 1)", "termination": "BaO, with VO2 at 1.86 Å beneath it as cut"}, "method": {"name": "r²SCAN+U (U = 1 eV on V) on a slab, with HSE06 for the band edges that are marked so", "program": "dft", "known_error": "Magnets with a gap are untested, and on ten faces of other crystals ionisation energies were on average 0.8 eV too low in r²SCAN and 0.4 eV off in HSE06, and up to 1.7 and 1.1 too low. No slab in those tests had a U."}, "notes": ["The slab was started in the crystal's magnetic order, and no other was tried at the face.", "The moments are sizes, for each element's outermost atoms, however deep those lie. Each is within a sphere whose radius is about 0.4 of its atom's shortest bond, so a change in that bond at the face changes the value by that alone.", "The cut breaks 12.3 Ba–O (2.81 Å) bonds per nm², for the two new faces together.", "In the slab's middle, the orbitals that have a U started from the crystal's own filling. Near its faces they went on from a thinner slab's, which had started from that too. The free atoms were slightly shaken. The outer ions' other fillings weren't searched, and one may lie lower.", "The slab is bare and stoichiometric. A learned potential (PET-OMat) chose its cut and starting positions, from which r²SCAN+U relaxed it, with its middle held. A reconstruction may have been missed.", "The remaining notes are on the crystal's structure and ground state.", "r²SCAN+U can choose the wrong magnetic order, or give one to a crystal that really has none.", "A U can give moments to a compound with one d electron that really has none, as it does the metal SrVO₃, and VO₂, whose ions really pair."], "caution": "Some of these results are doubtful; see the notes after them.", "structure": {"cell": {"a": 4.037, "c": 13.047}, "sites": [["Ba", "4e", 0, 0, 0.3596], ["V", "2a", 0, 0, 0], ["O", "4c", 0, 0.5, 0], ["O", "4e", 0, 0, 0.1441]], "relaxed_in": "r²SCAN+U (U = 1 eV on V)", "starting_structure": "a calculated one from the Alexandria database", "slab": {"atoms": 42, "thickness_A": 19.6, "surface_cell": {"a": 5.71, "b": 5.71, "gamma": 90.0}}}, "values": {"surface_energy_J_per_m2": 0.37, "ionisation_energy_eV": 1.87, "electron_affinity_eV": 0.69, "ionisation_energy_hse06_eV": 2.87, "electron_affinity_hse06_eV": 0.18, "tensile_surface_stress_averaged_over_directions_N_per_m": 1.0, "outer_atoms_move_out_from_slab_middle_A": {"Ba": -0.02, "O": -0.03}, "moment_within_spheres_of_topmost_atoms_μB": {"V": 0.77}, "their_moment_within_spheres_in_the_crystal_μB": {"V": 0.78}}, "ground_state": {"method": "r²SCAN+U", "program": "dft", "energy_above_hull_meV_per_atom": 21, "magnetic_order": "antiferromagnetic"}, "notes_on_the_results": {"notes": ["Those differ slightly, which adds to the error of any difference between the runs, and can by itself fail a check.", "In HSE06 the crystal and the slab may have their open shells in different states, so its band edges are less sure.", "The remaining notes are on the crystal's structure and ground state.", "The crystal lies 21 meV per atom above another structure of this formula, one from the Materials Project in space group P2_1/c.", "The lowest calculated mixture of competing phases rests on the fitted energy of V, with which that metal's compounds are usually off by 0.1 eV for each of its atoms, and seldom by over 0.3. Alloys and other metal-rich compounds of V are left out in r²SCAN+U, and one of them might lower the mixture."]}, "run_times": {"this_property": ["The learned potential PET-OMat, first guess at the structure, which DFT may not use (14 atoms): 8 s on 4 vCPUs (AMD EPYC).", "The learned potential PET-OMat, screening and relaxations of candidate slabs, 4 runs: from 42 s (at most 96 atoms, 1 face) to 6.0 min (at most 200 atoms, 2 faces) on 16 vCPUs, summing to 12 min.", "r²SCAN+U relaxation in a fixed cell, 8 runs (spin-polarised): from 20 s (14 atoms, 4×4×4 k-mesh, 5 steps) to 16 min (126 atoms, 6 k-points, cell with vacuum, 7 steps) on 16 vCPUs, summing to 26 min.", "r²SCAN+U single point, 3 runs (14 atoms, spin-polarised): from 10 s (4×4×4 k-mesh) to 17 s (66 k-points) on 4 vCPUs (AMD EPYC), summing to 41 s.", "r²SCAN+U single point, 9 runs (spin-polarised): from 12 s (14 atoms, 192 k-points) to 5.5 min (126 atoms, 12 k-points, cell with vacuum) on 16 vCPUs (AMD EPYC), summing to 15 min.", "r²SCAN+U single point with band energies, 2 runs (spin-polarised, cell with vacuum): 2.0 min (42 atoms, 16 k-points, bands at 38 k-points) and 13 min (126 atoms, 12 k-points, bands at 17 k-points) on 16 vCPUs (AMD EPYC).", "r²SCAN+U single point with band energies (14 atoms, 36 k-points, bands at 1 k-point, spin-polarised): 8 s on 4 vCPUs (AMD EPYC).", "HSE06 single point with band energies (14 atoms, 36 k-points, bands at 3 k-points, spin-polarised): 21 s on 16 vCPUs (AMD EPYC).", "HSE06 single point (28 atoms, 9 k-points, spin-polarised, cell with vacuum): 8.8 min on 16 vCPUs (AMD EPYC).", "r²SCAN+U relaxation in a fixed cell (70 atoms, 4 k-points, spin-polarised, cell with vacuum, 22 steps): 57 min on 16 vCPUs (AMD EPYC).", "HSE06 single point, unfinished (84 atoms, 4 k-points, spin-polarised, cell with vacuum): 6.3 h on 32 vCPUs (AMD EPYC).", "Together these used 236 vCPU-hours.", "These runs were for 3 cuts of its faces together."]}}